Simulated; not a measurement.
{"formula": "CaBiS2F", "space_group": "P4/nmm", "property": "orbital make-up of the electronic states", "method": {"name": "r²SCAN+rVV10, with Löwdin's projections of the states", "program": "our DFT code", "known_error": "In our tests on 61 crystals, our DFT code and VASP agreed within 0.05 eV on a centre and 1 point on a share nine times in ten, but another choice of orbitals often changes a share by 10 to 60% of itself, and typically moves a centre by 0.1 eV, or by 0.3 for an early metal's d and 0.7 for a metal's p."}, "notes": ["Our DFT code projects the states on free atoms' orbitals, made orthogonal by Löwdin's method, and our own script averages over energy, so counts and shares are approximate.", "A shell's centre is the mean energy of the middle 80% of its filled states, over all its element's atoms, and its marks are the means around their 10% and 90% points. Its count includes its share of the bonds, so a formally empty shell has one too.", "What a shell has below the lowest energy that is counted, as in the 2s bands of N, O and F, is left out, so its count can be short.", "Energies are from the valence-band top, and states are counted down to −12 eV, or −17 for Bi 6s. A shell may have gaps between its marks, so its centre is a mean and needn't be a level. Weight in a distant band can pull a mark far out, and the centre too.", "The shares of the highest filled and the lowest empty state are means over any states that are degenerate with them. Those within 0.3 eV can differ, since a flatter band nearby can outweigh that state.", "The rest of the states lies in shells that aren't named, such as most elements' outer s, or in no orbital, as between the atoms. Most metals' empty p shells aren't projected on, so their neighbours' counts and shares take in part of that weight.", "The empty d shell of Ca is projected on for the shares, and not for the counts.", "The d shell of Ca is wide enough to take in part of the neighbours' states, so its weight in the filled states can be too high.", "These states are calculated without spin–orbit coupling, which would split Bi 6p, and could mix or swap the make-up of the band edges.", "The remaining notes are on the crystal's structure and ground state.", "The ground state's two gaps alone don't show whether spin–orbit coupling has inverted the bands.", "Without spin–orbit coupling, the gap in r²SCAN+rVV10 of a compound of Pb, Bi or Po can be far wider than the real one, as it is in PbTe and Bi₂Te₃.", "With spin–orbit coupling a gap in r²SCAN+rVV10 is usually too narrow, unless the bands are inverted, so it needn't be nearer the real one than the gap without."], "values": {"filled_shells": {"Bi 6s": {"electrons_per_atom": 1.9, "centre_eV": -10.33, "lower_mark_eV": -14.0, "upper_mark_eV": -3.2}, "Bi 6p": {"electrons_per_atom": 1.9, "centre_eV": -3.6, "lower_mark_eV": -5.5, "upper_mark_eV": -1.7}, "S 3p": {"electrons_per_atom": 4.8, "centre_eV": -2.2, "lower_mark_eV": -4.6, "upper_mark_eV": -0.9}, "F 2p": {"electrons_per_atom": 5.8, "centre_eV": -5.03, "lower_mark_eV": -5.7, "upper_mark_eV": -4.1}}, "shares_within_0.3_eV_of_the_valence_band_top_percent": {"S 3p": 69, "Bi 6s": 18, "Bi 6p": 8, "Ca 3d": 1, "F 2p": 1, "the rest": 3}, "shares_within_0.3_eV_of_the_conduction_band_bottom_percent": {"Bi 6p": 62, "S 3p": 14, "Bi 6s": 1, "Ca 3d": 1, "the rest": 22}, "shares_of_the_highest_filled_state_percent": {"S 3p": 73, "Bi 6s": 22, "Bi 6p": 3, "F 2p": 1, "the rest": 2}, "shares_of_the_lowest_empty_state_percent": {"Bi 6p": 65, "S 3p": 9, "Ca 3d": 1, "the rest": 25}}, "structure": {"origin_choice": 2, "cell": {"a": 3.93, "c": 13.745}, "sites": [["Ca", "2c", 0.25, 0.25, 0.0945], ["Bi", "2c", 0.25, 0.25, 0.6371], ["S", "2c", 0.25, 0.25, 0.3905], ["S", "2c", 0.25, 0.25, 0.8187], ["F", "2a", 0.75, 0.25, 0]], "relaxed_in": "r²SCAN+rVV10", "starting_structure": "a calculated one from the Alexandria database"}, "ground_state": {"method": "r²SCAN+rVV10", "program": "our DFT code", "energy_above_hull_meV_per_atom": 26, "magnetic_order": "none"}, "run_times": {"this_property": ["Our DFT code, r²SCAN+rVV10 single point with density of states, 2 runs (10 atoms, 147 k-points, 784-point k-mesh for the density of states): 12 to 13 s each on 16 vCPUs (AMD EPYC).", "Of these, the runs added for the analysis of the shells (methods run: r²SCAN+rVV10) used 3.2 vCPU-minutes.", "Of these, the runs added for the analysis of the band edges (methods run: r²SCAN+rVV10) used 3.5 vCPU-minutes.", "A calculation may also rest on runs that weren't added for it."]}}